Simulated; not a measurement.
{"formula": "Nd2Ru2O7", "space_group": "Fd-3m", "property": "infrared spectrum", "method": {"name": "PBEsol+U (U = 3.5 eV on Ru), from the harmonic vibrations at Γ and the Born charges", "program": "our DFT code", "known_error": "In our tests of r²SCAN on 200 measured infrared and Raman lines of 41 crystals, half of the frequencies were within 1.6% and nine in ten within 7%, soft ones worst, but no intensity was compared with a measurement; none of those tests used our PAW files with 4f in the core or was on a magnet or was in PBEsol+U."}, "notes": ["By symmetry, the optical modes are A1g + Eg + 4T2g, seen in Raman spectra alone; 7T1u, seen in infrared spectra alone; and 3A2u + 3Eu + 2T1g + 4T2u, seen in neither.", "Only a few kinds of bond are examined in naming a mode's motion, so it may also stretch others.", "The magnetic order has less symmetry than the atoms, and the modes are averaged over its domains, so any splitting that it causes is left out.", "The lines are at their harmonic, transverse frequencies. Stability away from Γ wasn't calculated. Intensities are areas, averaged over directions and for a mole of the formula as it's written. A relative one has the largest as 100, and is null where symmetry forbids the line. Only the main shares of the kinetic energy are given.", "The remaining notes are on the crystal's structure and ground state.", "Nd is calculated as trivalent, with its 4f electrons held in the core, so their moment and levels are left out. Its PAW file is pslibrary's, regenerated with an added f projector that was set by agreement with VASP.", "r²SCAN can choose the wrong magnetic order, or give one to a crystal that really has none."], "caution": "The crystal's structure or ground state is in some doubt; see the notes after the results.", "structure": {"origin_choice": 2, "cell": {"a": 10.381}, "sites": [["Nd", "16c", 0, 0, 0], ["Ru", "16d", 0.5, 0.5, 0.5], ["O", "8a", 0.125, 0.125, 0.125], ["O", "48f", 0.4193, 0.125, 0.125]], "relaxed_in": "r²SCAN", "starting_structure": "a calculated one from the Materials Project"}, "values": {"infrared_active_lines": 7, "strongest_line_cm-1": 525, "its_intensity_km_per_mol": 5516, "total_intensity_km_per_mol": 11980, "highest_polar_longitudinal_frequency_cm-1": 652, "lines": [{"frequency_cm-1": 52, "symmetry": "T2u", "relative_intensity": null, "raman_active": false, "kinetic_energy": "Nd 98%"}, {"frequency_cm-1": 96, "symmetry": "Eu", "relative_intensity": null, "raman_active": false, "kinetic_energy": "Nd 85%"}, {"frequency_cm-1": 116, "symmetry": "T1u", "relative_intensity": 10, "raman_active": false, "kinetic_energy": "Nd 44%, Ru 43%"}, {"frequency_cm-1": 142, "symmetry": "T1u", "relative_intensity": 3, "raman_active": false, "kinetic_energy": "Nd 88%"}, {"frequency_cm-1": 184, "symmetry": "T2u", "relative_intensity": null, "raman_active": false, "kinetic_energy": "Ru 87%"}, {"frequency_cm-1": 236, "symmetry": "Eu", "relative_intensity": null, "raman_active": false, "kinetic_energy": "Ru 61%, O 24%, Nd 15%"}, {"frequency_cm-1": 244, "symmetry": "T1u", "relative_intensity": 3, "raman_active": false, "kinetic_energy": "Ru 62%, O 31%"}, {"frequency_cm-1": 255, "symmetry": "A2u", "relative_intensity": null, "raman_active": false, "kinetic_energy": "Ru 61%, Nd 25%"}, {"frequency_cm-1": 264, "symmetry": "T1g", "relative_intensity": null, "raman_active": false, "kinetic_energy": "O 100%"}, {"frequency_cm-1": 301, "symmetry": "A2u", "relative_intensity": null, "raman_active": false, "kinetic_energy": "Nd 74%, Ru 25%"}, {"frequency_cm-1": 314, "symmetry": "T2u", "relative_intensity": null, "raman_active": false, "kinetic_energy": "O 91%"}, {"frequency_cm-1": 330, "symmetry": "T1u", "relative_intensity": 25, "raman_active": false, "kinetic_energy": "O 74%, Ru 25%"}, {"frequency_cm-1": 333, "symmetry": "T2g", "relative_intensity": null, "raman_active": true, "kinetic_energy": "O 100%"}, {"frequency_cm-1": 361, "symmetry": "Eg", "relative_intensity": null, "raman_active": true, "kinetic_energy": "O 100%"}, {"frequency_cm-1": 415, "symmetry": "T2g", "relative_intensity": null, "raman_active": true, "kinetic_energy": "O 100%"}, {"frequency_cm-1": 428, "symmetry": "T1u", "relative_intensity": 62, "raman_active": false, "kinetic_energy": "O 83%"}, {"frequency_cm-1": 455, "symmetry": "A2u", "relative_intensity": null, "raman_active": false, "kinetic_energy": "O 85%"}, {"frequency_cm-1": 475, "symmetry": "T1u", "relative_intensity": 14, "raman_active": false, "kinetic_energy": "O 85%"}, {"frequency_cm-1": 478, "symmetry": "Eu", "relative_intensity": null, "raman_active": false, "kinetic_energy": "O 74%, Ru 26%", "motion": "stretches Ru–O"}, {"frequency_cm-1": 499, "symmetry": "A1g", "relative_intensity": null, "raman_active": true, "kinetic_energy": "O 100%"}, {"frequency_cm-1": 522, "symmetry": "T1g", "relative_intensity": null, "raman_active": false, "kinetic_energy": "O 100%", "motion": "stretches Ru–O"}, {"frequency_cm-1": 525, "symmetry": "T1u", "relative_intensity": 100, "raman_active": false, "kinetic_energy": "O 88%", "motion": "stretches Ru–O"}, {"frequency_cm-1": 574, "symmetry": "T2u", "relative_intensity": null, "raman_active": false, "kinetic_energy": "O 96%", "motion": "stretches Ru–O"}, {"frequency_cm-1": 580, "symmetry": "T2g", "relative_intensity": null, "raman_active": true, "kinetic_energy": "O 100%"}, {"frequency_cm-1": 668, "symmetry": "T2g", "relative_intensity": null, "raman_active": true, "kinetic_energy": "O 100%", "motion": "stretches Ru–O"}]}, "ground_state": {"method": "r²SCAN", "program": "our DFT code", "energy_above_hull_meV_per_atom": 3, "magnetic_order_without_4f_moments": "antiferromagnetic", "kind_of_order_is_decided_in_this_method": false}, "notes_on_the_results": {"notes": ["In r²SCAN the gap is under 0.3 eV, so the crystal was relaxed again in PBEsol+U, with a U of 3.5 eV on Ru. These results are for that crystal, and the structure that is given is the one from which it began. The new cell is 1.3% smaller, and its gap on the k-mesh is 1.21 eV.", "The Born charges, as means over directions and each element's atoms, are 4.16 for Nd, 4.82 for Ru and −2.57 for O. A line's dipole needn't follow from the mean Born charges, since their principal values run from 3.65 to 5.40 for Ru and from −4.14 to −1.64 for O. A flat surface's strongest phonon polariton, at which the permittivity is −1, lies at 635 cm⁻¹.", "The remaining notes are on the crystal's structure and ground state.", "The magnetic order is undecided, since the states that were compared may fill their orbitals differently.", "In its magnetic order, a distortion shifts atoms by up to 0.02 Å, which is averaged out in the structure that is given.", "Without a U, the gap in r²SCAN of a compound with moments on an open d shell can be several times too narrow.", "The ground state leaves out spin–orbit coupling, which is strong on Ru, and can change or remove the moments, and with them the order and any gap."]}, "run_times": {"this_property": ["Our DFT code, PBEsol+U single point, 2 runs (44 atoms, 3×3×3 k-mesh, spin-polarised): 58 to 70 s each on 4 vCPUs (AMD EPYC).", "Our DFT code, PBEsol+U single point (44 atoms, 72 k-points, spin-polarised): 50 s on 16 vCPUs (AMD EPYC).", "Our DFT code, PBEsol+U search for the lowest filling of the orbitals (44 atoms, 4 k-points, spin-polarised, light settings): 5.6 min on 4 vCPUs (AMD EPYC).", "Our DFT code, PBEsol+U relaxation (44 atoms, 3×3×3 k-mesh, spin-polarised, 6 steps): 2.5 min on 16 vCPUs (AMD EPYC).", "Our DFT code, PBEsol+U single point with band energies, 3 runs (44 atoms, 72 k-points, spin-polarised): from 85 s (bands at 6 k-points) to 2.2 min (bands at 29 k-points) on 16 vCPUs (AMD EPYC), summing to 5.2 min.", "Our DFT code, PBEsol+U DFPT Γ-point phonons, permittivity and Born charges with their ground state (44 atoms, 36 k-points, 144-point k-mesh for the field's response in a reduced basis, spin-polarised): 1.9 h on 32 vCPUs (AMD EPYC).", "Together these used 64 vCPU-hours."]}}